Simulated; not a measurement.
{"material": "amorphous SiO₂/largely crystalline HfO₂ with an oxide layer of 75% Tm and 25% In", "family": "dipole layers between amorphous silica and largely crystalline hafnia", "design": {"dopant": "Tm", "codopant": "In", "share": 25}, "added_cations_1e14_per_cm2": {"In": 1.81, "Tm": 5.44}, "method": "Learned potentials made this structure. NEP89 quenched the two films, and PET-MAD relaxed them, and then, with every mass set to 25 u, melted the middle of the stack at 5000 K, held it at 3200 K for 4.5 ps, cooled it to 1400 K in 9 ps and then to 100 K, and relaxed it. r²SCAN in our DFT code at 500 eV (PAW, Γ point, dipole correction) then relaxed it for up to 12 steps, towards 0.12 eV/Å. Atoms tagged 0 stayed where the potentials put them, and those tagged 2 moved as one body. The undoped stacks' and crystalline oxides' values were calculated beforehand in our DFT code, with the same PAW files. A threshold shift is the vacuum step of a blank, which is the same stack with a layer of HfO₂, less this stack's. The learned potential is poor for open 4f shells, so it melted Lu in place of Tm, and only the DFT relaxation tells the two apart. There Tm is trivalent, with its 4f electrons held in the core, so their levels are left out of the gap.", "check_against_measurements": "This method missed its check: for six elements, differences between mean shifts were 0.32 V off, where 0.25 was allowed and predicting no change gives 0.44. That supports a large change's direction, and not its size. The other quantities are unchecked. No measured shift was compared for In. No measured shift was compared for Tm.", "limits": "There is no silicon channel, gate metal or fixed charge, and the layer was put at the interface by hand. The potentials have no explicit long-range electrostatics. PET-MAD's energies favour large dipoles more than r²SCAN's do, so it probably exaggerates differences between layers. The slab's free faces can set its gap. The melt's height is fixed by an assumed volume for each oxide, which the added thickness mostly repeats.", "note": "This is one small glass. Its step scatters from glass to glass by 0.6 to 1.2 V, depending on the layer, so only the mean of many is a prediction. A state's shares are as our DFT code divides it among the atoms, and another division would give other shares.", "caution": "Some of these results are doubtful; see the notes after them.", "zero_of_the_shifts": "The blank only adds HfO₂ to HfO₂, which should shift nothing, yet its vacuum step lies 0.26 ± 0.05 V from that of the stack with no layer, for an unknown cause. So the zero of these shifts is unsure by about that much, and those from the blank were mostly more negative than the measured ones. This layer's mean shift is negative from the blank and positive from the stack with no layer, so the calculation doesn't show which way it moves a threshold.", "threshold_shift_of_all_cells_V": {"mean": -0.171, "standard_error": 0.075, "cells": 128, "mean_from_the_stack_with_no_layer": 0.094}, "r2SCAN": {"vacuum_step_hafnia_less_silica_eV": -1.871, "slab_gap_eV": 3.397, "highest_filled_state_shares": {"Si": 0.0, "O": 0.94, "Hf": 0.02, "Tm": 0.03, "In": 0.0}, "lowest_empty_state_shares": {"Si": 0.04, "O": 0.49, "Hf": 0.03, "Tm": 0.02, "In": 0.43}, "threshold_shift_V": 0.398, "largest_force_left_eV_per_angstrom": 0.119, "dopants": {"In": {"effective_coordination_number": 3.65, "oxygen_bond_angstrom": 2.08, "share_of_its_oxygens_on_Si": 0.38, "share_of_its_oxygens_on_Hf": 0.62}, "Tm": {"effective_coordination_number": 4.89, "oxygen_bond_angstrom": 2.176, "share_of_its_oxygens_on_Si": 0.5, "share_of_its_oxygens_on_Hf": 0.54}}, "Si_O_Si_bridges": 42, "oxygens_on_one_Si": 12, "O_O_bonds": 0}, "structure_from_the_learned_potentials": {"cell_angstrom": [10.5, 10.5, 29.0], "elements": "Si Si O O O O O Si O O Si O O O Si O O O Si O O Si Si O O O O Si O O O O Si O Si O Si O Si O O O O O Si O Si Si Si O O Si Si O O O O O O Si O O O O O Si O Si Si O Si O O O O Hf O Hf Hf Hf O O O O O O Hf Hf Hf O O O Hf Hf Hf O O O O O Hf O O O O Hf Hf O O Hf O Hf O O O Hf Hf O O O Hf Hf O O Hf O Hf Hf O Hf O Hf O O O O O O O O O O O O O Tm O Tm O O O O O Tm Tm In In O O O Tm Tm O O", "tags": "00011101010000001100100100011011000111101101111110000000010110110001011022212212211211211212211211212222111122221212121212111122212211111111222211111111111111111111", "positions_angstrom": [[7.484, 8.54, 6.255], [7.099, 0.85, 6.244], [1.597, 6.34, 5.913], [6.297, 9.865, 12.4], [5.567, 4.117, 12.323], [8.681, 6.23, 13.36], [4.735, 9.194, 8.922], [1.898, 8.766, 11.613], [6.748, 2.186, 5.377], [8.674, 0.183, 11.512], [2.865, 2.581, 6.38], [6.34, 3.605, 7.488], [8.898, 7.745, 6.302], [1.711, 3.65, 5.943], [1.023, 4.974, 6.554], [5.766, 0.5, 7.143], [4.372, 6.158, 11.348], [9.502, 2.952, 11.333], [5.43, 6.338, 6.019], [4.28, 2.982, 5.74], [3.763, 1.681, 12.881], [6.027, 9.98, 8.394], [9.657, 0.68, 8.074], [6.861, 1.919, 11.948], [5.428, 6.012, 7.634], [2.886, 7.628, 7.87], [1.308, 4.886, 8.156], [5.039, 4.73, 10.902], [0.854, 6.187, 10.699], [9.919, 5.189, 6.363], [6.624, 0.21, 9.777], [6.966, 5.838, 15.425], [6.574, 5.019, 8.271], [10.076, 2.051, 8.868], [5.82, 3.424, 5.947], [1.401, 3.295, 10.164], [7.021, 0.404, 11.37], [1.268, 1.659, 12.594], [3.592, 6.508, 12.765], [6.456, 7.503, 5.589], [3.953, 3.748, 10.21], [9.712, 4.618, 9.451], [7.07, 8.876, 7.803], [2.229, 7.501, 12.564], [6.472, 3.01, 13.11], [6.281, 4.913, 9.862], [8.134, 5.194, 14.524], [2.621, 1.018, 11.947], [9.413, 9.441, 10.709], [3.097, 2.569, 7.98], [2.08, 8.963, 5.784], [1.762, 10.338, 6.614], [2.645, 7.499, 6.265], [8.332, 1.097, 7.264], [2.472, 10.2, 8.058], [7.482, 9.965, 5.443], [10.321, 6.966, 8.313], [2.524, 8.561, 10.182], [4.007, 6.961, 5.576], [0.388, 5.738, 9.252], [2.932, 1.312, 10.377], [2.395, 1.121, 5.859], [9.571, 9.957, 9.177], [2.676, 5.208, 13.107], [0.201, 0.15, 6.943], [9.241, 6.435, 7.192], [7.943, 5.784, 7.883], [10.26, 3.19, 9.978], [3.154, 8.936, 8.792], [0.339, 9.173, 11.487], [2.822, 2.762, 9.583], [5.884, 4.93, 5.291], [5.537, 4.164, 21.692], [5.54, 7.664, 21.686], [8.065, 0.67, 21.887], [0.142, 7.906, 19.491], [8.062, 7.669, 21.884], [4.281, 0.664, 23.27], [3.487, 9.733, 17.104], [9.531, 4.166, 23.282], [2.811, 7.661, 21.877], [4.241, 2.823, 18.949], [4.451, 9.705, 19.016], [0.29, 0.677, 21.688], [0.534, 6.509, 14.842], [4.312, 5.753, 19.447], [4.282, 4.162, 23.275], [8.228, 10.089, 15.754], [0.716, 0.623, 19.554], [5.571, 2.416, 23.65], [9.007, 4.906, 19.021], [0.286, 4.164, 21.699], [9.531, 7.667, 23.271], [5.75, 7.777, 19.317], [10.495, 3.832, 19.539], [3.131, 2.41, 23.704], [6.745, 6.061, 20.064], [1.282, 6.022, 19.866], [0.322, 9.419, 23.633], [3.704, 1.056, 16.17], [1.699, 9.415, 22.166], [0.289, 7.663, 21.688], [2.815, 0.667, 21.879], [3.132, 9.412, 23.691], [1.958, 0.552, 18.008], [8.018, 0.57, 19.317], [5.685, 4.271, 19.482], [1.572, 2.417, 20.074], [8.381, 5.922, 23.703], [9.534, 0.668, 23.273], [5.542, 0.674, 21.69], [1.695, 2.414, 22.178], [9.124, 4.843, 15.85], [5.57, 9.415, 23.637], [4.299, 7.648, 17.673], [6.947, 5.917, 22.175], [0.736, 4.676, 15.87], [8.062, 4.167, 21.896], [7.341, 8.556, 14.771], [3.132, 5.917, 23.701], [0.757, 7.928, 16.233], [6.95, 9.419, 22.174], [0.799, 3.706, 17.724], [2.404, 8.85, 15.716], [8.045, 5.785, 17.509], [6.726, 2.188, 19.981], [4.28, 7.662, 23.265], [1.694, 5.911, 22.178], [8.384, 9.418, 23.702], [2.77, 6.482, 18.444], [0.321, 5.919, 23.649], [6.947, 2.418, 22.18], [10.003, 9.391, 15.987], [2.281, 3.397, 15.617], [1.494, 9.375, 20.181], [2.098, 5.888, 16.755], [9.836, 7.13, 17.772], [5.815, 2.34, 14.39], [6.895, 9.443, 20.032], [9.62, 9.743, 19.327], [8.383, 2.417, 23.709], [5.57, 5.916, 23.642], [0.323, 2.414, 23.652], [2.811, 4.163, 21.893], [7.848, 3.78, 13.682], [2.476, 3.235, 13.616], [1.664, 8.171, 18.143], [9.705, 2.15, 13.162], [5.195, 9.559, 15.927], [8.593, 0.932, 14.471], [6.566, 4.497, 17.8], [2.714, 9.958, 12.325], [4.619, 7.073, 13.843], [0.447, 5.897, 12.764], [4.836, 0.54, 14.422], [4.832, 1.024, 19.753], [7.546, 8.097, 12.812], [0.352, 3.953, 13.875], [7.598, 0.424, 17.47], [8.498, 8.146, 11.015], [2.708, 2.455, 17.461], [5.584, 7.496, 15.734], [9.573, 1.955, 19.399], [6.912, 7.477, 17.72]]}, "structure_after_r2SCAN": {"cell_angstrom": [10.5, 10.5, 29.0], "elements": "Si Si O O O O O Si O O Si O O O Si O O O Si O O Si Si O O O O Si O O O O Si O Si O Si O Si O O O O O Si O Si Si Si O O Si Si O O O O O O Si O O O O O Si O Si Si O Si O O O O Hf O Hf Hf Hf O O O O O O Hf Hf Hf O O O Hf Hf Hf O O O O O Hf O O O O Hf Hf O O Hf O Hf O O O Hf Hf O O O Hf Hf O O Hf O Hf Hf O Hf O Hf O O O O O O O O O O O O O Tm O Tm O O O O O Tm Tm In In O O O Tm Tm O O", "tags": "00011101010000001100100100011011000111101101111110000000010110110001011022212212211211211212211211212222111122221212121212111122212211111111222211111111111111111111", "positions_angstrom": [[7.484, 8.54, 6.255], [7.099, 0.85, 6.244], [1.597, 6.34, 5.913], [6.296, 9.829, 12.351], [5.597, 4.127, 12.295], [8.743, 6.098, 13.194], [4.735, 9.194, 8.922], [1.867, 8.685, 11.585], [6.748, 2.186, 5.377], [8.686, 0.143, 11.497], [2.865, 2.581, 6.38], [6.34, 3.605, 7.488], [8.898, 7.745, 6.302], [1.711, 3.65, 5.943], [1.023, 4.974, 6.554], [5.766, 0.5, 7.143], [4.357, 6.12, 11.212], [9.548, 2.923, 11.335], [5.43, 6.338, 6.019], [4.28, 2.982, 5.74], [3.875, 1.553, 12.696], [6.027, 9.98, 8.394], [9.657, 0.68, 8.074], [6.85, 1.883, 11.893], [5.428, 6.012, 7.634], [2.886, 7.628, 7.87], [1.308, 4.886, 8.156], [5.05, 4.686, 10.86], [0.944, 6.226, 10.637], [9.919, 5.189, 6.363], [6.64, 0.21, 9.753], [7.029, 5.733, 15.246], [6.574, 5.019, 8.271], [10.076, 2.051, 8.868], [5.82, 3.424, 5.947], [1.431, 3.278, 10.166], [7.038, 0.37, 11.339], [1.342, 1.57, 12.54], [3.621, 6.473, 12.646], [6.456, 7.503, 5.589], [3.989, 3.64, 10.233], [9.743, 4.632, 9.505], [7.07, 8.876, 7.803], [2.239, 7.43, 12.526], [6.492, 2.983, 13.047], [6.306, 4.873, 9.853], [8.21, 5.09, 14.376], [2.658, 0.903, 11.866], [9.402, 9.399, 10.673], [3.097, 2.569, 7.98], [2.08, 8.963, 5.784], [1.762, 10.338, 6.614], [2.645, 7.499, 6.265], [8.332, 1.097, 7.264], [2.472, 10.2, 8.058], [7.482, 9.965, 5.443], [10.321, 6.966, 8.313], [2.505, 8.534, 10.159], [4.007, 6.961, 5.576], [0.41, 5.748, 9.235], [2.9, 1.216, 10.29], [2.395, 1.121, 5.859], [9.589, 9.955, 9.163], [2.757, 5.157, 13.034], [0.201, 0.15, 6.943], [9.241, 6.435, 7.192], [7.943, 5.784, 7.883], [10.29, 3.183, 9.975], [3.154, 8.936, 8.792], [0.304, 9.086, 11.479], [2.834, 2.703, 9.576], [5.884, 4.93, 5.291], [5.65, 4.057, 21.459], [5.652, 7.558, 21.452], [8.178, 0.564, 21.653], [0.263, 7.798, 19.274], [8.175, 7.562, 21.65], [4.393, 0.557, 23.036], [3.582, 9.647, 16.877], [9.643, 4.06, 23.048], [2.923, 7.554, 21.643], [4.403, 2.699, 18.717], [4.548, 9.592, 18.79], [0.403, 0.57, 21.455], [0.578, 6.418, 14.69], [4.418, 5.598, 19.199], [4.395, 4.055, 23.042], [8.272, 9.919, 15.612], [0.844, 0.509, 19.322], [5.683, 2.309, 23.416], [9.13, 4.796, 18.814], [0.399, 4.058, 21.465], [9.644, 7.56, 23.037], [5.862, 7.684, 19.086], [10.606, 3.715, 19.323], [3.244, 2.303, 23.471], [6.864, 5.963, 19.827], [1.402, 5.915, 19.655], [0.435, 9.312, 23.399], [3.766, 0.944, 15.922], [1.812, 9.308, 21.932], [0.401, 7.556, 21.454], [2.927, 0.56, 21.646], [3.245, 9.305, 23.457], [2.05, 0.431, 17.766], [8.168, 0.462, 19.125], [5.815, 4.159, 19.252], [1.708, 2.301, 19.832], [8.494, 5.815, 23.47], [9.647, 0.561, 23.039], [5.654, 0.568, 21.457], [1.808, 2.308, 21.945], [9.211, 4.744, 15.683], [5.683, 9.308, 23.404], [4.405, 7.538, 17.478], [7.06, 5.81, 21.941], [0.844, 4.59, 15.706], [8.175, 4.061, 21.662], [7.434, 8.385, 14.604], [3.245, 5.81, 23.467], [0.856, 7.853, 16.034], [7.062, 9.312, 21.94], [0.918, 3.598, 17.523], [2.529, 8.723, 15.501], [8.155, 5.69, 17.319], [6.871, 2.096, 19.771], [4.392, 7.555, 23.031], [1.807, 5.805, 21.944], [8.496, 9.311, 23.468], [2.88, 6.378, 18.232], [0.434, 5.812, 23.416], [7.059, 2.311, 21.947], [10.101, 9.32, 15.776], [2.454, 3.39, 15.477], [1.616, 9.272, 19.953], [2.205, 5.825, 16.547], [9.943, 7.026, 17.566], [5.766, 2.368, 14.312], [6.996, 9.344, 19.81], [9.742, 9.628, 19.11], [8.496, 2.31, 23.475], [5.683, 5.809, 23.408], [0.435, 2.307, 23.418], [2.924, 4.056, 21.659], [7.913, 3.661, 13.588], [2.658, 3.152, 13.489], [1.766, 8.067, 17.933], [9.764, 2.021, 13.114], [5.346, 9.477, 15.772], [8.502, 0.811, 14.36], [6.696, 4.38, 17.578], [2.709, 9.861, 12.295], [4.727, 7.066, 13.635], [0.48, 5.757, 12.649], [5.015, 0.435, 14.207], [5.026, 0.899, 19.484], [7.485, 7.943, 12.65], [0.476, 3.827, 13.774], [7.688, 0.307, 17.312], [8.444, 8.119, 10.88], [2.836, 2.352, 17.262], [5.655, 7.388, 15.571], [9.704, 1.85, 19.168], [7.031, 7.398, 17.507]]}, "notes_on_the_results": {"known_limit": "Where our DFT code holds a lanthanide's 4f shell in the core, it uses pslibrary's PAW files with an added f projector. That projector was set by agreement with VASP, so a repeat in VASP isn't wholly independent. "}, "run_times": ["melt and quench of 2 cells with the learned potential PET-MAD, 64 runs (164 atoms): 2,062 to 6,628 s each on 4 vCPUs (AMD EPYC, Intel Xeon).", "r²SCAN relaxation in our DFT code, 128 runs (164 atoms): 166 to 1,168 s each on 16 vCPUs (AMD EPYC, Intel Xeon).", "HSE06 single point in our DFT code, 4 runs (164 atoms): 522 to 1,091 s each on 16 vCPUs (AMD EPYC, Intel Xeon)."]}